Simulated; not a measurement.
{"formula": "MnNbO3F", "space_group": "P2_1/m", "property": "refractive index and optical absorption", "method": {"name": "r²SCAN+U by independent particles, moved to HSE06's gap, without excitons, local fields, phonons or spin–orbit coupling", "program": "dft", "known_error": "We have no test on magnets, and in our tests on 54 other crystals with direct gaps over 1.2 eV, it missed the refractive index measured below the gap by 3% on average."}, "notes": ["In a magnet one shift for all transitions is crude, and those within an ion's own shell, which colour many such crystals, are missing.", "The onsets share the error of HSE06's gap. In our tests on 44 magnetic insulators of 3d metals, HSE06 missed the measured gap, mostly an edge of absorption, by 0.7 eV on average, and was usually too wide.", "The remaining notes are on the crystal's structure and ground state.", "In our tests on oxides of divalent Mn or Ni, the gap in r²SCAN with a U was mostly too narrow, by up to 1.8 eV.", "r²SCAN+U can choose the wrong magnetic order, or give one to a crystal that really has none."], "values": {"refractive_index_at_long_wavelengths": 1.98, "electronic_permittivity": 3.93, "refractive_index_at_589_nm": 2.03, "refractive_index_at_589_nm_by_polarisation": {"perpendicular to the bc plane": 1.95, "along b": 2.0, "along c": 2.14}, "birefringence_at_long_wavelengths": 0.177, "birefringence_at_589_nm": 0.191, "abbe_number": 26, "onset_of_direct_absorption_at_1_per_μm_eV": 3.86, "onset_above_band_gap_eV": 0.12, "onset_of_direct_absorption_at_10_per_μm_eV": 4.16, "direct_absorption_at_589_nm_per_μm": 0, "efficiency_of_an_ideal_solar_cell_0.5_μm_thick_by_direct_absorption_percent": 0.1}, "structure": {"cell": {"a": 6.529, "b": 3.695, "c": 6.894, "beta": 111.55}, "sites": [["Mn", "2e", 0.1476, 0.25, 0.2027], ["Nb", "2e", 0.3303, 0.25, 0.783], ["O", "2e", 0.0947, 0.25, 0.8808], ["O", "2e", 0.1954, 0.25, 0.5087], ["O", "2e", 0.5757, 0.25, 0.14], ["F", "2e", 0.6493, 0.25, 0.7556]], "relaxed_in": "r²SCAN+U (U = 1.7 eV on Mn)", "starting_structure": "a calculated one from the Open Quantum Materials Database"}, "ground_state": {"method": "r²SCAN+U", "program": "dft", "energy_above_hull_meV_per_atom": 35, "magnetic_order": "antiferromagnetic"}, "notes_on_the_results": {"notes": ["Every transition is moved up by 0.99 eV, which makes the least direct gap 3.81 eV, as in HSE06. The band gap in HSE06 is 3.74 eV, and without phonons nothing is absorbed between the two.", "The transition across r²SCAN+U's least direct gap is weak: its Kane energy 2|p|²/m is 0.09 eV, as a mean over polarisations. The first transition at that point whose mean Kane energy is 1 eV or more lies 2.63 eV higher.", "Some polarisation reaches 1 per μm at 3.82 eV, and at 4.15 eV all of them do, a spread of 0.33 eV. The first polarisation lies along b and the last at 47° from c, 90° apart.", "Up to 11 eV, the mean ε₂, smoothed by 0.1 eV, has 5 peaks, of which the lowest in energy and the most prominent are 1.2 at 4.2 eV, 1.9 at 4.8 eV, 5.4 at 6.6 eV and 4.9 at 7.5 eV.", "The remaining notes are on the crystal's structure and ground state.", "The crystal's relaxation began in space group P-1 with 12 atoms in the primitive cell, and ended within 0.03 Å of the higher symmetry of space group P2_1/m."]}, "run_times": {"this_property": ["HSE06 single point with band energies (24 atoms, 24 k-points, bands at 10 k-points, spin-polarised): 53 s on 16 vCPUs (AMD EPYC).", "r²SCAN+U single point with independent-particle optics (24 atoms, 140 k-points, 70-point k-mesh for the optics, 215 bands, k·p interpolation between the k-points, spin-polarised): 2.3 min on 16 vCPUs (AMD EPYC).", "r²SCAN+U single point with independent-particle optics (24 atoms, 140 k-points, 1 k-point for the optics, 77 empty bands, spin-polarised): 89 s on 16 vCPUs (AMD EPYC).", "Together these used 75 vCPU-minutes."]}}